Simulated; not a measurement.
{"reaction": "TaCl3(NH2)2 → TaCl2(NH2)2 + Cl", "what": "Loss of Cl from diamidotrichlorotantalum as a radical, in the gas", "ligands": {"NH2": "amido"}, "about": "Each species is calculated as one uncharged molecule in vacuum, in its lowest form found, whatever its form in a real solid, liquid or vapour. Molecules are chosen to fill series, and some have never been made.", "series": ["Loss of Cl from TaCl3Z2 as a radical, in the gas", "Loss of Cl from TaClₙ(NH2)₅₋ₙ as a radical, in the gas"], "method": {"program": "The DFT code, in Gaussian basis sets, with all electrons and scalar relativity (X2C).", "structures": "Shapes, conformers and spins were searched with the learned potential OrbMol-v2. The lowest few of each spin were then relaxed in PBE0-D3(BJ), which also gave the harmonic vibrations. That used x2c-TZVPPall on C and H, and the energies' basis on other atoms.", "energies": "Single points on those structures, each with a search for lower electronic states, in x2c-TZVPPall (quadruple zeta from K on) with added diffuse functions, and with no counterpoise correction. Open shells are unrestricted, and so is a singlet where that lowers it. Each species has the spin that is lowest in ωB97M-V, which is the main method. ωB97M(2) is a double hybrid. Its second-order term can fail badly for a partly filled d shell, above all in the first row.", "CCSD(T)": "On restricted Hartree–Fock orbitals, in x2c-TZVPPall, plus MP2's change on going to x2c-QZVPPall with added diffuse functions. Hf to Hg instead have cc-pwCVTZ-PP and cc-pwCVQZ-PP, with core potentials. The valence is correlated, with any shells just under it, and the rest is frozen. It isn't extrapolated to a complete basis.", "thermal_terms": "An ideal gas at 1 bar, of rigid rotors with PBE0-D3(BJ)'s unscaled harmonic vibrations. The entropy of modes under about 100 cm⁻¹ is damped by Grimme's formula. Only one conformer counts, so entropies and free energies of floppy molecules are rough. All the methods share these terms, and the spin–orbit shift.", "charges_and_bond_orders": "Intrinsic charges and spin populations come from the DFT code's own form of intrinsic atomic orbitals, and bond orders are Wiberg–Mayer indices in similar orbitals.", "spin_orbit_coupling": "Its shift is that of self-consistent two-component PBE0, in a triple-zeta basis with spin–orbit core potentials on heavy atoms. A light degenerate radical has its first-order lowering instead, and a free F, Cl or Br atom has its hydride's shift plus that lowering (an atom's from the DFT code's built-in PBE atom)."}, "check_against_measurements": "On 30 measured transition metals' bond enthalpies (nearly all to F, Cl or methyl, and none of them to Zr or Hf), ωB97M-V is off by a mean of 18 kJ/mol (4.8%), and passes the marks that were set beforehand. Its changes between like molecules are 23% off, and 47 of the 49 clear ones have the right sign. The other methods' mean errors are PBE0-D3(BJ) 3.7%, r²SCAN-D4 6.2%, ωB97M(2) 5.3%, CCSD(T) 3.8% on 25. CCSD(T)'s leaves out 1 case with a free Cu atom or opposed spins, withheld by a rule made after this check showed that such values can be far off.", "check_of_the_search": "Of 139 random reactions that were searched again, with 2.5 times the effort and other random starts, 0 of 263 species and 2 of 32 saddles came out over 4 kJ/mol lower. The largest fall in a barrier was 41 kJ/mol (13%). The reaction enthalpies moved by a mean of 0.1 kJ/mol (0.04%). That leaves out 1 whose repeat hadn't ended.", "products_less_reactants": {"enthalpy_at_298_K_kJ_per_mol": {"ωB97M-V": 387.6, "PBE0-D3(BJ)": 388.9, "r²SCAN-D4": 403.1, "ωB97M(2)": 395.0, "CCSD(T)": 389.8}, "agreement": "The 5 values agree on its sign. They span 15 kJ/mol, or 4% of ωB97M-V's.", "its_parts_kJ_per_mol": {"ωB97M-V electronic energy": 395.1, "spin–orbit shift": -4.6, "PBE0-D3(BJ) zero-point energy": -5.2, "heating to 298 K": 2.3}, "PBE0-D3(BJ)_entropy_at_298_K_J_per_mol_K": 148, "ωB97M-V_Gibbs_energy_at_1_bar_kJ_per_mol": {"298 K": 343, "500 K": 314, "700 K": 284}, "D3(BJ)_dispersion's_part_of_PBE0's_value_kJ_per_mol": 9.8}, "the_broken_bond_in_PBE0-D3(BJ)": {"ligand": "Cl", "distances_Å": {"Ta–Cl": 2.322}, "bond_order": 0.93, "relaxed_force_constant_N_per_m": 209, "ligand's_intrinsic_charge_e": -0.34, "ligand's_Bader_charge_e": -0.59, "electronic_energy_to_part_the_unrelaxed_fragments_kJ_per_mol": 493, "their_relaxation_afterwards_kJ_per_mol": {"the rest": -97, "the ligand": 0}}, "ceilings_on_the_rate": {"method": "A rough ceiling, as no path was searched: the equilibrium constant, times the rate at which the two products would rejoin if every collision of hard spheres 5 Å across did so, and at most kT/h. A barrier to rejoining, a change of spin or the need to line up makes the real rate lower, perhaps by powers of ten. It's the forward rate alone, in the high-pressure limit, so a small molecule at a reactor's pressure can be far slower, and a surface far faster. The rates aren't checked against measurements, and an error of 10 kJ/mol changes one 8-fold at 300 °C. The methods share their entropies, whose error can be tenfold too, and isn't in the spread.", "200 °C": {"log10_of_the_rate_per_s": {"ωB97M-V": -25.2, "PBE0-D3(BJ)": -25.4, "r²SCAN-D4": -26.9, "ωB97M(2)": -26.0, "CCSD(T)": -25.5}, "spread_across_methods_in_powers_of_ten": 1.7, "in_ωB97M-V": {"set_by": "the products' parting", "ΔH_kJ_per_mol": 387, "log10_of_the_prefactor_of_exp(−ΔH/RT)_per_s": 17.5}}, "300 °C": {"log10_of_the_rate_per_s": {"ωB97M-V": -17.8, "PBE0-D3(BJ)": -17.9, "r²SCAN-D4": -19.2, "ωB97M(2)": -18.5, "CCSD(T)": -18.0}, "spread_across_methods_in_powers_of_ten": 1.4, "in_ωB97M-V": {"set_by": "the products' parting", "ΔH_kJ_per_mol": 387, "log10_of_the_prefactor_of_exp(−ΔH/RT)_per_s": 17.5}}, "400 °C": {"log10_of_the_rate_per_s": {"ωB97M-V": -12.6, "PBE0-D3(BJ)": -12.7, "r²SCAN-D4": -13.8, "ωB97M(2)": -13.2, "CCSD(T)": -12.8}, "spread_across_methods_in_powers_of_ten": 1.2, "in_ωB97M-V": {"set_by": "the products' parting", "ΔH_kJ_per_mol": 387, "log10_of_the_prefactor_of_exp(−ΔH/RT)_per_s": 17.4}}}, "species": [{"species": "TaCl3(NH2)2", "name": "diamidotrichlorotantalum", "formula": "H4Cl3N2Ta", "spin": "singlet", "starts_relaxed": {"by the learned potential": 32, "by DFT, until clearly higher": 3}, "in_PBE0-D3(BJ)": {"bonds_to_the_centre": [{"ligand": "Cl", "count": 1, "distances_Å": {"Ta–Cl": 2.3}, "bond_order": 0.93, "relaxed_force_constant_N_per_m": 241, "ligand's_intrinsic_charge_e": -0.34}, {"ligand": "Cl", "count": 2, "distances_Å": {"Ta–Cl": 2.322}, "bond_order": 0.93, "relaxed_force_constant_N_per_m": 209, "ligand's_intrinsic_charge_e": -0.34}, {"ligand": "NH2", "count": 2, "distances_Å": {"Ta–N": 1.961}, "bond_order": 1.06, "relaxed_force_constant_N_per_m": 380, "ligand's_intrinsic_charge_e": -0.25}], "angles_degrees": {"Cl–Ta–Cl": [94, 171], "Cl–Ta–N": [88, 120], "N–Ta–N": [120]}, "centre's_charge_e": {"intrinsic": 1.51, "Bader": 2.72}, "dipole_moment_D": 2.58, "highest_filled_level_eV": -8.11, "orbital_gap_eV": 5.13, "zero_point_energy_kJ_per_mol": 144.5, "entropy_at_298_K_J_per_mol_K": 412, "strongest_harmonic_infrared_bands_[cm⁻¹,km/mol]": [[360, 146], [514, 202], [672, 168], [1531, 154], [3588, 148]], "atoms_Å": "Ta 0.000 0.000 0.000; Cl -0.340 -1.280 -1.881; Cl -0.847 1.940 -0.953; Cl 0.898 -1.746 1.240; N -1.413 0.136 1.352; H -1.459 -0.444 2.175; H -2.091 0.882 1.383; N 1.700 0.948 0.238; H 1.847 1.911 -0.021; H 2.476 0.581 0.765"}}, {"species": "TaCl2(NH2)2", "name": "diamidodichlorotantalum", "formula": "H4Cl2N2Ta", "spin": "doublet", "⟨S²⟩_in_ωB97M-V": 0.753, "starts_relaxed": {"by the learned potential": 32, "by DFT, until clearly higher": 2}, "in_PBE0-D3(BJ)": {"bonds_to_the_centre": [{"ligand": "Cl", "count": 2, "distances_Å": {"Ta–Cl": 2.304}, "bond_order": 0.92, "relaxed_force_constant_N_per_m": 246, "ligand's_intrinsic_charge_e": -0.39}, {"ligand": "NH2", "count": 2, "distances_Å": {"Ta–N": 1.946}, "bond_order": 1.18, "relaxed_force_constant_N_per_m": 394, "ligand's_intrinsic_charge_e": -0.25}], "angles_degrees": {"Cl–Ta–Cl": [112], "Cl–Ta–N": [108, 116, 117], "N–Ta–N": [95]}, "centre's_charge_e": {"intrinsic": 1.27, "Bader": 2.29}, "centre's_intrinsic_spin_population": 0.96, "dipole_moment_D": 3.29, "highest_filled_level_eV": -4.85, "orbital_gap_eV": 3.59, "zero_point_energy_kJ_per_mol": 139.3, "entropy_at_298_K_J_per_mol_K": 395, "strongest_harmonic_infrared_bands_[cm⁻¹,km/mol]": [[387, 58], [559, 276], [697, 165], [1563, 58], [3617, 57]], "atoms_Å": "Ta 0.000 0.000 0.000; Cl 0.525 -1.273 1.847; Cl -2.088 0.957 0.193; N 1.267 1.396 -0.479; H 1.457 1.702 -1.427; H 1.764 1.986 0.174; N 0.322 -1.072 -1.592; H 1.217 -1.153 -2.060; H -0.346 -1.696 -2.023"}}, {"species": "Cl", "name": "chlorine atom", "formula": "Cl", "smiles": "[Cl]", "spin": "doublet", "⟨S²⟩_in_ωB97M-V": 0.752}], "run_times": ["search over shapes, conformers and spins, with the learned potential OrbMol-v2, 2 runs (9 to 10 atoms): 49 s each on 4 vCPUs (Intel Xeon).", "PBE0-D3(BJ) relaxations and vibrations, in the DFT code (10 atoms): 441 s on 8 vCPUs (AMD EPYC).", "single points in four functionals, with PBE0's charges and bond orders, in the DFT code (10 atoms): 94 s on 8 vCPUs (AMD EPYC).", "PBE0-D3(BJ) relaxations and vibrations, in the DFT code, 2 runs (1 to 9 atoms): 5 to 1,488 s each on 4 vCPUs (AMD EPYC, Intel Xeon).", "single points in four functionals, with PBE0's charges and bond orders, in the DFT code, 2 runs (1 to 9 atoms): 7 to 295 s each on 4 vCPUs (AMD EPYC, Intel Xeon).", "PBE0 single points without and with spin–orbit coupling, in the DFT code, 3 runs (2 to 10 atoms): 3 to 70 s each on 4 vCPUs (AMD EPYC).", "CCSD(T) in a triple-zeta basis, and MP2 in a quadruple-zeta one, in the DFT code, 2 runs (9 to 10 atoms): 129 to 425 s each on 16 vCPUs (AMD EPYC).", "CCSD(T) in a triple-zeta basis, and MP2 in a quadruple-zeta one, in the DFT code (1 atoms): 4 s on 4 vCPUs (AMD EPYC).", "PBE0-D3(BJ) single points of the two unrelaxed fragments, in the DFT code (9 atoms): 37 s on 4 vCPUs (AMD EPYC)."]}